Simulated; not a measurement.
{"formula": "TlBiS2", "space_group": "R-3m", "property": "the gap and the moments in a hybrid functional", "method": {"name": "a hybrid functional, starting from the crystal as relaxed in r²SCAN+rVV10", "program": "dft", "settings": {"hybrid": "r2SCAN0"}, "run_in": "r²SCAN0", "as_run": ["The DFT code calculated the crystal as relaxed in r²SCAN+rVV10, with no atom moved, in r²SCAN0, which has 25% exact exchange at every range, with the rest of exchange and correlation from r²SCAN."], "in_general": "Bands and any moments are made self-consistent in the hybrid from the ground state's magnetic order, with atoms held and without spin–orbit coupling. The less a crystal screens, the more exact exchange it needs. In our tests against 125 nonmagnetic solids' measured gaps, HSE06 was mostly nearer where PBE0 gave under 5 eV, which averaged 0.5 too wide. PBE0 was nearer above. Beyond 6.5 eV both fell short. The DFT code gives the levels and the moments, and our own scripts find the band edges among them.", "caveats": ["Spin–orbit coupling, which is left out, may narrow or close this gap. In our tests on 266 insulators with bismuth, pooled over methods from PBE and r²SCAN to hybrids and G₀W₀, it took 0.45 eV off the gap in the median, and up to 1.7."]}, "notes": ["The DFT code calculated the crystal as relaxed in r²SCAN+rVV10, with no atom moved, in r²SCAN0, which has 25% exact exchange at every range, with the rest of exchange and correlation from r²SCAN."], "values": {"band_gap_by_r²SCAN0_in_eV": 1.57}, "structure": {"cell": {"a": 4.095, "c": 22.098}, "sites": [["Tl", "3a", 0, 0, 0], ["Bi", "3b", 0, 0, 0.5], ["S", "6c", 0, 0, 0.2376]], "relaxed_in": "r²SCAN+rVV10", "starting_structure": "a measured one from the Crystallography Open Database"}, "notes_on_the_results": {"notes": ["Band gap (r²SCAN0): 1.57 eV, direct, at Γ. Spin–orbit coupling, which is left out, may narrow or close this gap. In our tests on 266 insulators with bismuth, pooled over methods from PBE and r²SCAN to hybrids and G₀W₀, it took 0.45 eV off the gap in the median, and up to 1.7. r²SCAN+rVV10's own gap is 0.60 eV, and direct."]}, "run_times": {"this_calculation": ["r²SCAN0 single point (4 atoms, 196 k-points): 8 s on 16 vCPUs (AMD EPYC).", "r²SCAN0 single point with band energies (4 atoms, 196 k-points, bands at 1 k-point): 13 s on 16 vCPUs (AMD EPYC).", "Together these used 5.6 vCPU-minutes."]}}